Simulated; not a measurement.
{"formula": "As2Se2S", "space_group": "R-3m", "property": "relaxed structure and formation energy", "method": {"name": "r²SCAN+rVV10", "program": "dft", "known_error": "On layered crystals in our tests, it missed measured formation enthalpies by 0.08 eV per atom and volumes by 1.9% on average. Its competing phases and elements may have used any of our builds. Put on one zero, their energies agreed within 0.13 meV per atom in nine of ten, but about one magnetic run in fifty ended in another state."}, "notes": ["The hull is built from a list of measured and predicted phases of these elements, in the same method. Most of those were relaxed by a learned potential and then loosely by DFT, which in a few left the potential's cell as it was.", "The formation energy is relative to grey As, trigonal Se and orthorhombic S₈."], "caution": "Some of these results are doubtful; see the notes after them.", "structure": {"cell": {"a": 3.718, "c": 27.74}, "sites": [["As", "6c", 0, 0, 0.3924], ["Se", "6c", 0, 0, 0.2212], ["S", "3a", 0, 0, 0]], "relaxed_in": "r²SCAN+rVV10", "before_relaxation": {"source": "a calculated one from the Alexandria database", "space_group": "R-3m", "cell": {"a": 3.754, "c": 29.676}, "sites": [["As", "6c", 0, 0, 0.3889], ["Se", "6c", 0, 0, 0.2277], ["S", "3a", 0, 0, 0]]}}, "values": {"formation_energy_eV_per_atom": -0.108, "energy_above_hull_meV_per_atom": 46, "cohesive_energy_eV_per_atom": 3.03, "band_gap_eV": 0.61, "gap_is_direct": true, "least_direct_gap_eV": 0.61, "density_g_per_cm3": 5.1, "volume_Å3_per_atom": 22.14, "magnetic_order": "none", "dimensions_of_bonding": 2, "is_polar": false, "nearest_neighbours_Å": {"As–Se": 2.6, "As–S": 2.7}, "neighbours": {"As": "3 Se at 2.60 Å and 3 S at 2.70 Å", "Se": "3 As at 2.60 Å", "S": "6 As at 2.70 Å"}, "lowest_mixture_of_other_formulas": [{"formula": "As2Se3", "space_group": "P2_1/c", "share_of_atoms": 0.5, "formation_energy_eV_per_atom": -0.137, "structure_is_from": "the Materials Project"}, {"formula": "As2SeS2", "space_group": "P2_1/c", "share_of_atoms": 0.5, "formation_energy_eV_per_atom": -0.17, "structure_is_from": "our own calculations"}], "energy_above_that_mixture_meV_per_atom": 46}, "measured": ["Measured on As40S20Se40 (amorphous): optical gap 1.94 eV.", "Measured on As2SSe2 (amorphous): optical gap 1.62 eV (298 K, photon energy where absorption coefficient is about 8 cm-1, optical transmission).", "Measured on As2SSe2 (amorphous): optical gap 1.62 eV (298 K, glass; edge at 15% transmission, 0.178 cm thick (absorption about 8 cm-1), optical transmission)."], "notes_on_the_results": {"notes": ["A learned potential took the relaxation's first steps, and DFT finished it. Its relaxation looked for no distortion of lower symmetry, except any that an order of spins or orbitals brings. A separate calculation of its harmonic phonons, in the same method, gave an imaginary mode. That may mean that the crystal would distort at 0 K. These values are for the structure as given.", "With a gap as narrow as this crystal's, r²SCAN+rVV10 can put the wrong valley lowest, as it does in Ge.", "Through its 3 Se and 3 S, As shares edges with 9 As, and corners with 3 As (As–S–As 180°).", "The strongest bonds, judged by their lengths, form layers, and the shortest contact between those is Se–Se at 3.71 Å.", "Another structure of this formula, one from our own calculations in space group P1, lies 44 meV per atom below the crystal. That structure has a formation energy of −0.152 eV per atom and 25.2 Å³ per atom, and is listed with 20 atoms in its primitive cell. On its own mesh of k-points, that structure's gap is 1.7 eV in r²SCAN+rVV10.", "No moments survive from a start with parallel spins.", "The band gap is direct, at Γ.", "At its size, the gap in r²SCAN+rVV10 is typically 20 to 40% too narrow, by our tests, and can be under half the real one."]}, "run_times": {"relaxation_and_ground_state": ["The learned potential PET-MAD, first guess at the structure, which DFT may not use (5 atoms): 14 s on 4 vCPUs (AMD EPYC).", "r²SCAN+rVV10 single point (5 atoms, 100 k-points, spin-polarised): 8 s on 4 vCPUs (AMD EPYC).", "r²SCAN+rVV10 relaxation (5 atoms, 169 k-points, 7 steps): 13 s on 4 vCPUs (AMD EPYC).", "r²SCAN+rVV10 relaxation (5 atoms, 432 k-points, 6 steps): 8 s on 16 vCPUs (AMD EPYC).", "r²SCAN+rVV10 single point with band energies, 3 runs (5 atoms, 338 k-points): from 9 s (bands at 24 k-points) to 14 s (bands at 126 k-points) on 4 vCPUs (AMD EPYC), summing to 35 s.", "Together these used 6.8 vCPU-minutes."]}}